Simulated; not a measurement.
{"material": "amorphous Si₀.₈Ti₀.₂O₁.₇₁N₀.₁₉ on GaSb", "family": "amorphous insulators on silicon, germanium and other cubic channels", "design": {"channel": "GaSb", "host": "Si", "guest": "Ti", "share": 0.2, "nitrogen": 0.1}, "what": "one cell of amorphous Si₀.₈Ti₀.₂O₁.₇₁N₀.₁₉", "formula": "Ti8N8O68Si32", "method": "Quenched from the melt with the learned potential PET-MAD, which also gave the vibrations, and relaxed with its cell in r²SCAN (our DFT code). The gap with vibrations is from one snapshot, so its difference from the gap at rest is noisy. A gap is at Γ. It passes over one filled level for every 20 anions, and up to as many empty ones that are spread over fewer than ten atoms. The optical permittivity is from r²SCAN in VASP.", "check_against_measurements": {"summary": "This method failed its check, against internal photoemission from one group on 12 channels and photoemission from seven groups on silicon. Between channels, a change in the insulator's conduction edge over the channel's valence edge was 0.68 eV off (root mean square), where 0.5 was allowed and predicting no change gives 0.70. A change of insulator was 0.69 eV off for electrons, against 0.64, and 0.87 for holes, against 0.92. Without silica, both were about twice as far off as predicting no change. Against internal photoemission, the conduction edges of insulators other than silica lay 0.5 eV too low on silicon, on average, and 0.5 eV too high on germanium. Barriers for holes were 0.7 eV too high on average, and Al₂O₃'s and HfO₂'s on silicon 0.9 to 2.3 eV too high. Nine of the alloy channels weren't compared, SiGe among them. The channel's gap, which the barrier for electrons subtracts, is unchecked, as are the density, the permittivity and the bonds.", "properties": {}}, "caveats": ["By our own rule, a cell is partly crystallised if its cations' strongest Bragg peak is over half a perfect crystal's. Glassy ones have 0.15 to 0.4 of it, and some lie between.", "The hybrid's gaps of these glasses can miss those of real films by about 2 eV either way. Silica's is 9.9 eV against a measured 8.9 (Afanas'ev and Stesmans, 2000)."], "quench_ps": 13.8, "partly_crystallised": false, "density_g_cm3": 2.209, "optical_permittivity_zz": 2.497, "gap_ev": {"r2scan": 3.452, "hse06": 4.573, "dielectric_dependent_pbe0": 6.762, "dielectric_dependent_pbe0_with_vibrations": 6.419}, "cations": {"Si": {"anions_around": 3.938, "median_bond_angstrom": 1.625}, "Ti": {"anions_around": 4.25, "median_bond_angstrom": 1.812}}, "largest_force_left_ev_angstrom": 0.049, "structure_from_learned_potential": {"lattice_angstrom": [[12.307, 0.0, 0.0], [0.0, 12.307, 0.0], [0.0, 0.0, 12.307]], "sites_fractional": [["O", 0.9566, 0.998, 0.8687], ["Ti", 0.2207, 0.5542, 0.3496], ["O", 0.9622, 0.0421, 0.6547], ["Si", 0.9561, 0.5431, 0.7945], ["Si", 0.9928, 0.7917, 0.3307], ["O", 0.8877, 0.1056, 0.2896], ["O", 0.0263, 0.4464, 0.7432], ["Si", 0.4691, 0.5119, 0.3977], ["Si", 0.2719, 0.0128, 0.0293], ["O", 0.3152, 0.2739, 0.0256], ["O", 0.6588, 0.0363, 0.8493], ["O", 0.6984, 0.4767, 0.6402], ["N", 0.5862, 0.8981, 0.6896], ["O", 0.8517, 0.1278, 0.9977], ["Si", 0.6182, 0.1451, 0.9125], ["N", 0.9322, 0.5163, 0.1342], ["O", 0.6865, 0.1846, 0.2469], ["Si", 0.3524, 0.2142, 0.1377], ["O", 0.9897, 0.002, 0.0876], ["O", 0.2367, 0.6109, 0.2162], ["O", 0.0075, 0.2947, 0.2598], ["Ti", 0.4176, 0.3202, 0.3095], ["O", 0.3412, 0.4677, 0.3773], ["Si", 0.0861, 0.7023, 0.9481], ["O", 0.1675, 0.0241, 0.6108], ["O", 0.4922, 0.3614, 0.725], ["Si", 0.6721, 0.6074, 0.9478], ["Si", 0.1621, 0.7542, 0.511], ["O", 0.0831, 0.2154, 0.6737], ["Si", 0.616, 0.7935, 0.6012], ["O", 0.1319, 0.2909, 0.9], ["Si", 0.7303, 0.585, 0.7058], ["Si", 0.2313, 0.5478, 0.0987], ["O", 0.1458, 0.7293, 0.6398], ["N", 0.4535, 0.7141, 0.1476], ["Si", 0.8297, 0.2418, 0.9368], ["O", 0.1087, 0.0867, 0.2466], ["O", 0.4206, 0.1772, 0.6515], ["O", 0.3335, 0.9225, 0.9604], ["O", 0.0482, 0.7706, 0.4475], ["Ti", 0.4247, 0.1285, 0.5143], ["O", 0.427, 0.2542, 0.4362], ["Ti", 0.7248, 0.8467, 0.3568], ["O", 0.6317, 0.273, 0.5581], ["Si", 0.064, 0.1067, 0.6004], ["O", 0.2996, 0.071, 0.4502], ["Si", 0.8344, 0.7772, 0.0235], ["Si", 0.9373, 0.6552, 0.144], ["O", 0.6293, 0.7617, 0.2819], ["O", 0.9149, 0.5072, 0.9127], ["O", 0.7366, 0.5217, 0.0257], ["N", 0.48, 0.2385, 0.19], ["Si", 0.4312, 0.6482, 0.0328], ["Si", 0.4453, 0.8684, 0.6683], ["O", 0.4777, 0.6389, 0.3635], ["O", 0.508, 0.1857, 0.8518], ["O", 0.6769, 0.5687, 0.8236], ["O", 0.0403, 0.142, 0.4753], ["O", 0.6997, 0.0901, 0.648], ["Si", 0.096, 0.7661, 0.7537], ["O", 0.7599, 0.1451, 0.447], ["O", 0.8001, 0.9265, 0.7353], ["O", 0.1622, 0.4373, 0.1232], ["O", 0.8511, 0.338, 0.026], ["N", 0.3543, 0.8356, 0.7564], ["O", 0.7083, 0.2429, 0.889], ["O", 0.6871, 0.6924, 0.6463], ["O", 0.1555, 0.6162, 0.0147], ["O", 0.0043, 0.6838, 0.2536], ["Si", 0.6638, 0.1468, 0.5364], ["Si", 0.6817, 0.9879, 0.7308], ["Si", 0.2668, 0.9782, 0.5369], ["N", 0.97, 0.7256, 0.0207], ["O", 0.2902, 0.2755, 0.2385], ["O", 0.1858, 0.9444, 0.1028], ["O", 0.995, 0.8438, 0.729], ["O", 0.0499, 0.8874, 0.2629], ["O", 0.2218, 0.6511, 0.4577], ["Si", 0.3104, 0.8184, 0.8795], ["Si", 0.9051, 0.0093, 0.9897], ["Si", 0.0832, 0.9789, 0.1752], ["Ti", 0.0422, 0.3022, 0.7846], ["O", 0.505, 0.4908, 0.5206], ["O", 0.5614, 0.0819, 0.4841], ["O", 0.8627, 0.5907, 0.7176], ["O", 0.0396, 0.6509, 0.8201], ["O", 0.741, 0.7218, 0.9498], ["N", 0.6104, 0.1178, 0.0424], ["O", 0.3399, 0.0843, 0.1174], ["O", 0.4865, 0.7695, 0.5817], ["O", 0.5257, 0.431, 0.3121], ["O", 0.3157, 0.2594, 0.8132], ["O", 0.3532, 0.5383, 0.0527], ["Si", 0.5183, 0.7022, 0.2566], ["Si", 0.927, 0.9557, 0.7469], ["Si", 0.436, 0.2468, 0.762], ["Ti", 0.5784, 0.3976, 0.6106], ["O", 0.821, 0.7234, 0.146], ["O", 0.913, 0.2597, 0.8357], ["O", 0.2337, 0.861, 0.4904], ["O", 0.8239, 0.9061, 0.0082], ["N", 0.1652, 0.7905, 0.8723], ["O", 0.2207, 0.1022, 0.9443], ["O", 0.3884, 0.9678, 0.5925], ["Si", 0.7604, 0.1049, 0.3219], ["Si", 0.2476, 0.2302, 0.9215], ["O", 0.0936, 0.4826, 0.3379], ["O", 0.712, 0.9836, 0.3087], ["Si", 0.8571, 0.4691, 0.026], ["Ti", 0.0433, 0.4263, 0.2114], ["Si", 0.5948, 0.1796, 0.1537], ["Ti", 0.0158, 0.163, 0.3284], ["O", 0.6801, 0.8351, 0.4936], ["O", 0.8672, 0.8151, 0.3551], ["O", 0.3629, 0.7154, 0.9438], ["O", 0.5472, 0.6103, 0.9813]]}, "structure_after_r2scan": {"lattice_angstrom": [[12.251, -0.119, -0.099], [-0.119, 12.414, 0.332], [-0.099, 0.332, 12.277]], "sites_fractional": [["O", 0.9594, 0.9914, 0.8706], ["Ti", 0.2169, 0.5657, 0.3595], ["O", 0.964, 0.0457, 0.6567], ["Si", 0.9552, 0.5443, 0.7978], ["Si", 0.9885, 0.7847, 0.3306], ["O", 0.8908, 0.1088, 0.2906], ["O", 0.0247, 0.4545, 0.7422], ["Si", 0.4594, 0.5094, 0.3897], ["Si", 0.2717, 0.0108, 0.0255], ["O", 0.3227, 0.2709, 0.0128], ["O", 0.6622, 0.0319, 0.8549], ["O", 0.7012, 0.4825, 0.6353], ["N", 0.5845, 0.8991, 0.6961], ["O", 0.8565, 0.1207, 0.9934], ["Si", 0.622, 0.1394, 0.9119], ["N", 0.9298, 0.5106, 0.1381], ["O", 0.6912, 0.1907, 0.247], ["Si", 0.3568, 0.2083, 0.1275], ["O", 0.9822, 0.9866, 0.0919], ["O", 0.2356, 0.6258, 0.2234], ["O", 0.0174, 0.2956, 0.267], ["Ti", 0.4182, 0.3169, 0.2938], ["O", 0.3295, 0.4715, 0.3831], ["Si", 0.0819, 0.703, 0.9519], ["O", 0.1728, 0.0336, 0.6196], ["O", 0.5023, 0.3544, 0.7197], ["Si", 0.6693, 0.5967, 0.946], ["Si", 0.1582, 0.7559, 0.5144], ["O", 0.0811, 0.2229, 0.6683], ["Si", 0.614, 0.7989, 0.6097], ["O", 0.1392, 0.2941, 0.8889], ["Si", 0.7271, 0.5839, 0.7086], ["Si", 0.2322, 0.5581, 0.1123], ["O", 0.1409, 0.7279, 0.644], ["N", 0.4726, 0.7217, 0.1378], ["Si", 0.8329, 0.2385, 0.9364], ["O", 0.1077, 0.0824, 0.2397], ["O", 0.4267, 0.1757, 0.6445], ["O", 0.3311, 0.9224, 0.9597], ["O", 0.0421, 0.7564, 0.4494], ["Ti", 0.4254, 0.1301, 0.5083], ["O", 0.4306, 0.2577, 0.4265], ["Ti", 0.7244, 0.8539, 0.3667], ["O", 0.6419, 0.276, 0.5514], ["Si", 0.0672, 0.1121, 0.6031], ["O", 0.2937, 0.0783, 0.4482], ["Si", 0.8278, 0.7694, 0.0178], ["Si", 0.9292, 0.6487, 0.1447], ["O", 0.6257, 0.772, 0.2966], ["O", 0.9161, 0.5026, 0.9165], ["O", 0.7346, 0.5104, 0.0268], ["N", 0.4841, 0.2358, 0.1824], ["Si", 0.4357, 0.6506, 0.0333], ["Si", 0.443, 0.8718, 0.6699], ["O", 0.4727, 0.6377, 0.3586], ["O", 0.5095, 0.1744, 0.8483], ["O", 0.673, 0.5541, 0.8247], ["O", 0.0461, 0.1406, 0.4738], ["O", 0.6982, 0.093, 0.652], ["Si", 0.0946, 0.7681, 0.7552], ["O", 0.7658, 0.146, 0.4495], ["O", 0.7996, 0.9272, 0.7385], ["O", 0.1676, 0.4452, 0.1448], ["O", 0.8502, 0.3299, 0.0274], ["N", 0.3468, 0.8427, 0.7551], ["O", 0.7118, 0.2382, 0.8838], ["O", 0.68, 0.6944, 0.6558], ["O", 0.1522, 0.6184, 0.0227], ["O", 0.9937, 0.6807, 0.2549], ["Si", 0.6673, 0.1498, 0.5357], ["Si", 0.6817, 0.9879, 0.7363], ["Si", 0.2618, 0.9845, 0.5394], ["N", 0.9645, 0.7222, 0.0205], ["O", 0.293, 0.2655, 0.2248], ["O", 0.1839, 0.9443, 0.1018], ["O", 0.9938, 0.8455, 0.7276], ["O", 0.057, 0.8802, 0.2684], ["O", 0.2281, 0.6622, 0.4644], ["Si", 0.3081, 0.8214, 0.8801], ["Si", 0.9023, 0.0007, 0.9884], ["Si", 0.0829, 0.9735, 0.1757], ["Ti", 0.0432, 0.3083, 0.7772], ["O", 0.5087, 0.4804, 0.5086], ["O", 0.5634, 0.0874, 0.4818], ["O", 0.8597, 0.5951, 0.7221], ["O", 0.037, 0.6521, 0.8246], ["O", 0.7388, 0.7117, 0.9402], ["N", 0.6159, 0.1178, 0.0447], ["O", 0.3446, 0.0799, 0.1107], ["O", 0.4839, 0.7765, 0.5865], ["O", 0.5082, 0.4402, 0.2949], ["O", 0.32, 0.2543, 0.8007], ["O", 0.3536, 0.5457, 0.0682], ["Si", 0.5211, 0.708, 0.2561], ["Si", 0.9281, 0.9549, 0.7485], ["Si", 0.4415, 0.2402, 0.7551], ["Ti", 0.5868, 0.3951, 0.6045], ["O", 0.8106, 0.7105, 0.1405], ["O", 0.9172, 0.2641, 0.8366], ["O", 0.2166, 0.8723, 0.4953], ["O", 0.8167, 0.8981, 0.0023], ["N", 0.1627, 0.7918, 0.8743], ["O", 0.22, 0.1022, 0.9387], ["O", 0.3884, 0.9701, 0.586], ["Si", 0.7646, 0.1095, 0.3252], ["Si", 0.2519, 0.2288, 0.9106], ["O", 0.0892, 0.4915, 0.3512], ["O", 0.7119, 0.9904, 0.314], ["Si", 0.8563, 0.4607, 0.0294], ["Ti", 0.0448, 0.4324, 0.2258], ["Si", 0.6002, 0.1799, 0.1516], ["Ti", 0.0243, 0.1588, 0.3258], ["O", 0.6857, 0.8451, 0.5061], ["O", 0.864, 0.8155, 0.3505], ["O", 0.3629, 0.7176, 0.9443], ["O", 0.5444, 0.6031, 0.9789]]}, "run_times": ["r²SCAN and HSE06 on the channel's crystal in our DFT code (8 atoms): 64 s on 16 vCPUs (AMD EPYC).", "melt, quench and vibrations of the glass with PET-MAD, 6 runs (116 atoms): 2,561 to 2,648 s each on 4 vCPUs (AMD EPYC).", "r²SCAN relaxation of the glass in our DFT code, 6 runs (116 atoms): 139 to 370 s each on 16 vCPUs (Intel Xeon).", "levels of the glass in our DFT code, once with HSE06 and twice with dielectric-dependent PBE0, 6 runs (116 atoms): 276 to 743 s each on 16 vCPUs (Intel Xeon).", "melt and quench of the insulator on the channel with PET-MAD, 10 runs (274 atoms): 931 to 1,778 s each on 16 vCPUs (AMD EPYC, Intel Xeon).", "r²SCAN relaxation of the stack in our DFT code, 10 runs (274 atoms): 431 to 976 s each on 16 vCPUs (AMD EPYC, Intel Xeon)."]}